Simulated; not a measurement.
{"formula": "TbPdAs", "space_group": "Pnma", "property": "plasma frequency and Fermi velocity", "method": {"name": "r²SCAN", "program": "Our DFT code and BoltzTraP2 26.3.1", "known_error": "In our tests on 28 metals, its plasma frequencies missed the measured ones by 13% in the median and were mostly too high, most of all in the magnets Fe and FeSn, at 1.7 and 2.6 times the measured."}, "notes": ["The remaining notes are on the crystal's structure and ground state.", "Tb is calculated as trivalent, with its 4f electrons held in the core, so their moment and levels are left out. Its PAW file is pslibrary's, regenerated with an added f projector that was set by agreement with VASP."], "caution": "Some of these results are doubtful; see the notes after them.", "structure": {"cell": {"a": 7.083, "b": 4.133, "c": 7.91}, "sites": [["Tb", "4c", 0.0297, 0.25, 0.1936], ["Pd", "4c", 0.144, 0.25, 0.5631], ["As", "4c", 0.2488, 0.25, 0.8811]], "relaxed_in": "r²SCAN", "starting_structure": "a calculated one from the Materials Project"}, "values": {"plasma_frequency_eV": null, "rms_fermi_velocity_1e5_m_per_s": null, "resistivity_times_mean_free_path_1e-16_ohm_m2": null}, "ground_state": {"method": "r²SCAN", "program": "our DFT code", "energy_above_hull_meV_per_atom": 0, "magnetic_order_without_4f_moments": "none"}, "notes_on_the_results": {"notes": ["The sums over the Fermi surface are at 300 K, without spin–orbit coupling. The plasma frequency is Drude's, unscreened. All electrons are taken to have one mean free path λ, which isn't calculated. Correlations that make electrons heavier are left out. The figures below failed a check, so they are only a guide, and aren't given as values.", "The plasma frequency is 0.63 eV along b, 0.40 along c and 0.29 along a, with a root mean square of 0.46. The root-mean-square velocity is 3.90 × 10⁵ m/s. On their own k-mesh, these sums have 0.010 states per eV and atom at the Fermi level.", "The resistivity times λ is 569 × 10⁻¹⁶ Ω m² along b, 1200 along c and 2200 along a, with a harmonic mean of 986. A product of over 999 isn't given as a value, since it is only rough, and the k-mesh's noise can make it far too low.", "With under 0.02 states per eV and atom at the Fermi level the sums are unsure, since the k-meshes may miss or misjudge such small pockets of carriers.", "A check of the slopes at some points suggests that the interpolation makes the plasma frequency about 3% too low.", "The remaining notes are on the crystal's structure and ground state.", "The ground state's bands, in r²SCAN, touch or overlap only slightly, and that functional can close a real gap."]}, "run_times": {"this_property": ["Our DFT code, r²SCAN single point with band energies, 31 runs (12 atoms, 192 k-points): from 13 s (bands at 69 k-points) to 61 s (bands at 1,274 k-points) on 16 vCPUs (AMD EPYC), summing to 19 min.", "BoltzTraP2, band interpolation and Boltzmann transport, 5 runs (12 atoms): from 3 s (3 bands, 69 irreducible k-points) to 44 s (4 bands, 2,700 irreducible k-points) on 4 vCPUs (AMD EPYC), summing to 61 s.", "BoltzTraP2, band interpolation and Boltzmann transport, 2 runs (12 atoms, 4 bands): 2.7 min (7,296 irreducible k-points) and 11 min (15,283 irreducible k-points) on 32 vCPUs.", "Together these used 12 vCPU-hours."]}}